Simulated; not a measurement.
{"formula": "Y4CS", "space_group": "P2/m", "property": "magnetic moments under pressure", "method": {"name": "r²SCAN, from cells of slightly less and more volume with the shape and atoms relaxed, at 0 K", "program": "dft", "known_error": "In our tests of r²SCAN on three strongly magnetic metals, the net moment's fall with pressure was within 12% of the measured one in two of them, but three times too small in YFe₂, and in 29 crystals whose d ln m/d ln V was 1 or more, another meta-GGA found no magnetic order in half, and typically differed by a factor of two in the rest."}, "caution": "Some of these results are doubtful; see the notes after them.", "structure": {"cell": {"a": 6.391, "b": 3.728, "c": 6.555, "beta": 107.61}, "sites": [["Y", "2m", 0.2398, 0, 0.7692], ["Y", "2n", 0.232, 0.5, 0.2107], ["C", "1a", 0, 0, 0], ["S", "1f", 0, 0.5, 0.5]], "relaxed_in": "r²SCAN", "starting_structure": "a calculated one from the Alexandria database"}, "values": {"log_moment_slope_with_log_volume": 1.42, "hydrostatic_bulk_modulus_GPa": null}, "ground_state": {"method": "r²SCAN", "program": "dft", "energy_above_hull_meV_per_atom": 58, "magnetic_order": "antiferromagnetic"}, "notes_on_the_results": {"notes": ["With 2% less and more volume (steps of 0.02 in ln V), and the shape and atoms relaxed, in the same magnetic order, the pressure changes by +1.27 and −1.16 GPa, which is a bulk modulus of 60.8 GPa. Each 1% of volume changes a by 0.38%, b by 0.27% and c by 0.32%, and the angles too. Since layers, chains and molecules are too easily squeezed without dispersion forces, that modulus can't be trusted, and nor can a slope per GPa, so neither counts as a result.", "The integral of the spin density's size, which is 0.30 μB per atom, changes by −2.87% when squeezed and by +2.79% when stretched, so d ln m/d ln V is 1.42.", "The remaining notes are on the crystal's structure and ground state.", "Only some starts reach its moments, and DFT often gives such a metal moments that the real one lacks, so this one's may not be real."]}, "run_times": {"this_property": ["r²SCAN relaxation in a fixed cell, 7 runs (12 atoms, 300 k-points, spin-polarised): from 27 s (1 step) to 98 s (4 steps) on 16 vCPUs, summing to 5.4 min."]}}